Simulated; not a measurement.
{"formula": "ZrTi2Pd4Sb4", "space_group": "I-42m", "property": "spin–orbit splittings at the band edges", "method": {"name": "r²SCAN with spin–orbit coupling", "program": "dft", "known_error": "In our tests on 11 semiconductors with no atom heavier than tellurium, r²SCAN's split-off energies were typically 5% under the measured ones (in Carrier and Wei, arXiv:cond-mat/0403409), while its gaps are usually too narrow, and its spin splittings have had only one test against measurement (Sakano et al., arXiv:1205.3005)."}, "notes": ["The bands, and so the gap, were made self-consistent with spin–orbit coupling, with no atom moved.", "Coordinates of k are in the reciprocal axes of the conventional cell."], "caution": "The crystal's structure or ground state is in some doubt; see the notes after the results.", "values": {"r²SCAN_gap_without_the_coupling_eV": 0.82, "r²SCAN_gap_with_the_coupling_eV": 0.76, "valence_top_at": "Γ", "conduction_bottom_at": "near k = (0.04, 0.04, 1)", "valence_split_off_energy_eV": 0.13, "valence_spin_splitting_meV": 0, "valence_spin_splitting_coefficient_α_eV_Å": "under 0.05", "conduction_spin_splitting_meV": 11, "conduction_spin_splitting_coefficient_α_eV_Å": 0.07}, "structure": {"cell": {"a": 6.244, "c": 12.281}, "sites": [["Zr", "2a", 0, 0, 0], ["Ti", "4d", 0, 0.5, 0.25], ["Pd", "8i", 0.2415, 0.2415, 0.1325], ["Sb", "4c", 0, 0.5, 0], ["Sb", "4e", 0, 0, 0.2607]], "relaxed_in": "r²SCAN", "starting_structure": "a calculated one from the Open Quantum Materials Database"}, "ground_state": {"method": "r²SCAN", "program": "dft", "energy_above_hull_meV_per_atom": 9, "magnetic_order": "none"}, "notes_on_the_results": {"notes": ["Without the coupling, the valence edge at Γ has three levels within 59 meV. With it, the second pair of levels there lies 28 meV lower than the first, and the third 151 meV lower. That fits one threefold level which the crystal field has split, with a split-off energy of 127 meV, though the levels' orbitals weren't examined.", "Without the coupling, the conduction edge isn't a threefold level that lies clear of the other bands, so it gets no split-off energy.", "Spins at the valence edge: the band's two branches lie within 1 meV of each other. Near Γ they have no splitting that is linear in k, or one with a coefficient under 0.05 eV Å. The fit gives about 0.046, which is too small to be resolved here.", "Spins at the conduction edge: the band's two branches lie 11 meV apart. The edge lies 0.059 Å⁻¹ from the zone-boundary point k = (0, 0, 1), where time reversal makes them meet, and 2.7 meV lower than the band there. Near that point they part by 2αk, with a linear coefficient α of 0.07 eV Å across [0 0 1] and next to nothing along it. The two branches carry next to no spin.", "The remaining notes are on the crystal's structure and ground state.", "Without spin–orbit coupling, a narrow gap in r²SCAN of a compound of Sb, Te, Hg or Tl can be too wide as well as too narrow."]}, "run_times": {"this_property": ["r²SCAN+SOC single point with band energies (11 atoms, 75 k-points, with a search for the band edges over many further k-points): 49 s on 16 vCPUs (AMD EPYC)."]}}